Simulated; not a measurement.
{"guest": "Ga", "face": "θ-CuAl₂(001)", "about": "Ga in place of Al, from the face inwards. That bears on whether it gathers at the face of a growing film of CuAl2, or is buried in it. The face was cut from the crystal with a = 6.04, c = 4.87 Å, with Al outermost.", "method": "Plane-wave PAW DFT in VASP 6.6.1, with its usual datasets at 450 eV. rev-vdW-DF2 made the structures, from the proposals of the learned potential PET-MAD. RPBE, BEEF-vdW and r²SCAN+rVV10 are single points on those, with all lengths scaled to each one's own lattice. The face is an ideal one, in a small cell with no other defect, and energies are electronic unless they say otherwise. The slab is Al48Cu20, 11.9 Å thick with its lowest 24 atoms held, in a cell of 0.73 nm² by 25.7 Å. Its k-mesh is 3×3 for structures and 4×4 shifted for energies, which are extrapolated from a Gaussian smearing of 0.2 eV, and have a dipole correction. The slab's runs have no spin, and each state was tested for a magnet from one start in rev-vdW-DF2. Against rev-vdW-DF2's, lengths are +1.1% in RPBE, +0.4% in BEEF-vdW, -1.1% in r²SCAN+rVV10. The guest is counted from GaH3 less 3/2 H2, in the gas, and the atom that it replaces from solid Al, which needn't be in equilibrium with this compound.", "search": "One Al atom was replaced in each of 3 of its planes. At each site, PET-MAD relaxed 32 starts up to 1.5 Å off the site, and DFT the lowest one or two that stayed within 2.4 Å of it and left the other atoms on theirs. Any structure in which whole planes of the film had slid was set aside, even if lower, since these values are for the unfaulted film. The guest may be lower between the atoms, on top of the face, or where a neighbour has filled the site, none of which is sought here, and nor is any barrier.", "known_errors": ["Our check against measurements, mostly quoted ones, had only lone atoms in pure metals, with no halogen and only two on a lattice site. It added the interstitials' zero-point energies. For the deepest H's energy against the enthalpy of solution in the bulk, in 14 cases (H), rev-vdW-DF2 was off by a mean 0.11 eV (24% of their mean size), and by 21% in the changes between them, which met our mark. The first figure is 42% in RPBE, 52% in BEEF-vdW and 23% in r²SCAN+rVV10. For the face's state against the deepest, beside the enthalpy of segregation, in 15 cases (C, S, Si and H), rev-vdW-DF2 was off by a mean 0.29 eV (23% of their mean size), and by 56% in the changes between them, which missed our mark. The first figure is 25% in RPBE, 25% in BEEF-vdW and 30% in r²SCAN+rVV10. Those on a lattice site were off by 0.70 eV (50%) and 0.75 eV (79%), against measurements that we had marked beforehand as weak.", "In random samples, the differences between a case's states and tops moved by a mean 0.01 eV (1% of their mean size) and at most 0.10 eV, in 174 cases, with two more k-points each way in rev-vdW-DF2. Lone atoms' formation energies then moved by a mean 0.01 eV (1% of their mean size) and at most 0.14 eV, in 171 cases. The Bader charges' grid wasn't tested.", "Our DFT code, a second code with its own datasets, differed on the energies between states and tops by a mean 0.02 eV (1% of their mean size) and at most 0.14 eV, in 122 cases, and in r²SCAN+rVV10 by a mean 0.02 eV (1% of their mean size) and at most 0.15 eV, in 122 cases. It didn't repeat the formation energies.", "On lattice sites, a larger slab moved those differences in rev-vdW-DF2 by a mean 0.11 eV (13% of their mean size) and at most 0.53 eV, in 18 cases, and the formation energies by a mean 0.09 eV (5% of their mean size) and at most 0.59 eV, in 20 cases.", "Between the atoms, a larger slab moved those differences in rev-vdW-DF2 by a mean 0.08 eV (4% of their mean size) and at most 0.37 eV, in 9 cases, and the formation energies by a mean 0.05 eV (4% of their mean size) and at most 0.20 eV, in 9 cases.", "With three times the starts, on the same potential, 1 of 119 states and 1 of 15 tops were new or over 0.05 eV lower."], "sites": [{"site_under_the_outermost_atoms_Å": 0.0, "the_guest_lies": "in the site", "formation_energy_eV": {"rev-vdW-DF2": -1.62, "RPBE": -1.34, "BEEF-vdW": -1.56, "r²SCAN+rVV10": -1.64, "range": "0.30 eV, 19% of their mean size", "signs": "agree"}, "energy_over_that_at_4.7_Å_eV": {"rev-vdW-DF2": -0.32, "RPBE": -0.37, "BEEF-vdW": -0.41, "r²SCAN+rVV10": -0.33, "range": "0.09 eV, 25% of their mean size", "signs": "agree"}, "in_rev-vdW-DF2": {"move_off_the_site_Å": 0.1, "height_over_the_clean_face's_outermost_atoms_Å": 0.03, "nearest_neighbours_Å": {"Cu": [2.53, 2.53], "Al": [2.59, 2.83, 2.96, 2.96]}, "bader_charge_e": -0.24, "largest_move_of_a_film_atom_Å": 0.07, "it_and_its_neighbours_Å": "Ga 0.00 0.00 0.03; Cu -0.91 -2.14 -0.96; Cu -0.91 2.14 -0.96; Al 2.59 0.00 -0.02; Al -1.68 0.00 -2.26; Al 1.23 -1.35 -2.30; Al 1.23 1.35 -2.30"}}, {"site_under_the_outermost_atoms_Å": 2.3, "the_guest_lies": "in the site", "formation_energy_eV": {"rev-vdW-DF2": -1.31, "RPBE": -0.98, "BEEF-vdW": -1.15, "r²SCAN+rVV10": -1.31, "range": "0.33 eV, 28% of their mean size", "signs": "agree"}, "energy_over_that_at_4.7_Å_eV": {"rev-vdW-DF2": -0.01, "RPBE": 0.0, "BEEF-vdW": -0.01, "r²SCAN+rVV10": 0.0, "range": "0.01 eV, of values near zero", "signs": "too near zero to tell"}, "in_rev-vdW-DF2": {"move_off_the_site_Å": 0.04, "height_over_the_clean_face's_outermost_atoms_Å": -2.32, "nearest_neighbours_Å": {"Cu": [2.57, 2.57, 2.69, 2.69], "Al": [2.66, 2.82, 2.87, 2.97, 2.97, 3.05, 3.05]}, "bader_charge_e": -0.32, "largest_move_of_a_film_atom_Å": 0.05, "it_and_its_neighbours_Å": "Ga 0.00 0.00 -2.32; Cu -0.84 2.15 -3.45; Cu -0.84 -2.15 -3.45; Al 2.66 0.00 -2.29; Cu -0.85 -2.16 -0.96; Cu -0.85 2.16 -0.96; Al -1.62 0.00 -0.01; Al -1.61 0.00 -4.69; Al 1.28 -1.32 0.02; Al 1.28 1.32 0.02; Al 1.30 1.36 -4.71; Al 1.30 -1.37 -4.71"}}, {"site_under_the_outermost_atoms_Å": 4.7, "the_guest_lies": "in the site", "formation_energy_eV": {"rev-vdW-DF2": -1.3, "RPBE": -0.97, "BEEF-vdW": -1.15, "r²SCAN+rVV10": -1.31, "range": "0.34 eV, 29% of their mean size", "signs": "agree"}, "in_rev-vdW-DF2": {"move_off_the_site_Å": 0.02, "height_over_the_clean_face's_outermost_atoms_Å": -4.7, "nearest_neighbours_Å": {"Cu": [2.59, 2.59, 2.61, 2.61], "Al": [2.67, 2.86, 2.89, 3.06, 3.06, 3.08, 3.08]}, "bader_charge_e": -0.25, "largest_move_of_a_film_atom_Å": 0.05, "it_and_its_neighbours_Å": "Ga 0.00 0.00 -4.70; Cu 0.82 2.15 -5.89; Cu 0.82 -2.15 -5.89; Cu 0.82 -2.15 -3.46; Cu 0.82 2.15 -3.46; Al -2.67 0.00 -4.70; Al 1.59 0.00 -7.08; Al 1.61 0.00 -2.31; Al -1.33 1.37 -7.10; Al -1.33 -1.37 -7.10; Al -1.32 1.36 -2.27; Al -1.32 -1.36 -2.27"}}], "doubts": ["Some of these results are doubtful; see the notes after them."], "notes_on_the_results": {"doubts": ["The state at 0.0 Å may be a magnet, as its test with spin gave no usable energy."]}, "run_times": ["rev-vdW-DF2 single points on a crystal at several volumes in VASP, 2 runs (1 to 6 atoms): 364 to 532 s each on 16 vCPUs (AMD EPYC).", "RPBE single points on a crystal at several volumes in VASP, 2 runs (1 to 6 atoms): 19 to 125 s each on 16 vCPUs (AMD EPYC).", "BEEF-vdW single points on a crystal at several volumes in VASP, 2 runs (1 to 6 atoms): 347 to 625 s each on 16 vCPUs (AMD EPYC).", "r²SCAN+rVV10 single points on a crystal at several volumes in VASP, 2 runs (1 to 6 atoms): 100 to 693 s each on 16 vCPUs (AMD EPYC).", "a search with the learned potential PET-MAD, 4 runs (68 atoms): 48 to 68 s each on 16 vCPUs (AMD EPYC, Intel Xeon).", "rev-vdW-DF2 relaxation of a slab in VASP, with the learned potential PET-MAD choosing the steps, 7 runs (68 atoms): 528 to 927 s each on 16 vCPUs (AMD EPYC, Intel Xeon).", "rev-vdW-DF2 single point on a slab in VASP, with Bader's charges by critic2, 4 runs (68 atoms): 421 to 529 s each on 16 vCPUs (AMD EPYC).", "RPBE, BEEF-vdW and r²SCAN+rVV10 single points on a slab in VASP, 4 runs (68 atoms): 2,109 to 4,377 s each on 16 vCPUs (AMD EPYC, Intel Xeon).", "rev-vdW-DF2 test for spin in VASP, 4 runs (68 atoms): 1,601 to 8,762 s each on 16 vCPUs (AMD EPYC, Intel Xeon).", "rev-vdW-DF2 relaxation of a molecule, and its single points in four functionals, in VASP, 2 runs (2 to 4 atoms): 132 to 321 s each on 16 vCPUs (AMD EPYC)."]}